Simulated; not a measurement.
{"formula": "Se", "space_group": "P3_221", "property": "relaxed structure and ground state", "method": {"name": "r²SCAN", "program": "dft", "in_general": "The crystal is relaxed with density functional theory in a plane-wave PAW code, using r²SCAN, a meta-GGA functional, with spin. DFT starts from a learned potential's guess (PET-MAD or PET-OMat) where that lies near the starting structure, and from the starting structure too where the guess goes far. A few collinear magnetic orders are tried wherever a moment survives, and the relaxation keeps the starting symmetry unless such an order lowers it. All this is at 0 K, for perfectly ordered crystals, without zero-point energy, spin–orbit coupling, a Hubbard U or long-range dispersion forces."}, "values": {"volume_Å3_per_atom": 29.27, "density_g_per_cm3": 4.48, "formation_energy_eV_per_atom": 0.0, "cohesive_energy_eV_per_atom": 2.53, "band_gap_eV": 1.33, "least_direct_gap_eV": 1.54, "magnetic_order": "none"}, "structure": {"cell": {"a": 4.507, "c": 4.991}, "sites": [["Se", "3a", 0.217, 0, "2/3"]], "relaxed_in": "r²SCAN", "starting_structure": "a measured one from the Crystallography Open Database", "before_relaxation": {"space_group": "P3_221", "cell": {"a": 4.355, "c": 4.949}, "sites": [["Se", "3a", 0.217, 0, "2/3"]]}}, "measured": ["Measured at an unlisted temperature: a = 4.355 Å and c = 4.949 Å (Wyckoff, Crystal Structures, volume 1, 1963; COD 9008579). The relaxed volume is 8.0% larger. In the measured cell, the relaxed fractional coordinates put every atom within 0.01 Å of its measured place."], "notes_on_the_results": {"notes": ["Relaxed Se: space group P3_221, 3 atoms in the primitive cell, 29.27 Å³ per atom, 4.48 g/cm³", "Neighbours: Se has 2 Se at 2.37 Å (104° apart).", "The strongest bonds, judged by their lengths, form chains, and the shortest contact between those is Se–Se at 3.57 Å.", "Formation energy: 0.000 eV per atom, from trigonal Se (space group P3_121).", "Magnetism: no moments survive from a start with parallel spins.", "Band gap (r²SCAN): 1.33 eV, indirect, from L to H. The least direct gap is 1.54 eV, at a point near k = (0.36, 0.28, 0.5). Here k is in the reciprocal axes of the conventional cell."]}, "run_times": {"this_calculation": ["r²SCAN single point (3 atoms, 5×5×5 k-mesh, spin-polarised): 8 s on 4 vCPUs (Intel Xeon).", "r²SCAN relaxation, 2 runs (3 atoms): 14 s (486 k-points, 2 steps) and 17 s (5×5×5 k-mesh, 7 steps) on 4 vCPUs (Intel Xeon).", "r²SCAN single point with band energies, 4 runs (3 atoms, 5×5×5 k-mesh): from 5 s (bands at 38 k-points) to 9 s (bands at 116 k-points) on 4 vCPUs (Intel Xeon), summing to 24 s.", "Together these used 4.2 vCPU-minutes."]}}